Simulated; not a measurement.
{"formula": "WCo2RuP4", "space_group": "P-6m2", "property": "relaxed structure and formation energy", "method": {"name": "r²SCAN", "program": "dft", "known_error": "On compounds other than oxides and halides in our tests, it missed measured formation enthalpies by 0.06 eV per atom and volumes by 1.6% on average. Its competing phases and elements may have used any of our builds. Put on one zero, their energies agreed within 0.13 meV per atom in nine of ten, but about one magnetic run in fifty ended in another state."}, "notes": ["A learned potential took the relaxation's first steps, and DFT finished it. No distortion of lower symmetry was looked for, except any that an order of spins or orbitals brings, so the crystal may be unstable against one.", "The values with spin–orbit coupling rest on a further run, with no atom moved. All the others leave it out.", "The hull is built from a list of measured and predicted phases of these elements, in the same method. Most of those were relaxed by a learned potential and then loosely by DFT, which in a few left the potential's cell as it was.", "In our tests the cohesive energies of 22 transition metals missed by 0.4 eV per atom on average, and a compound carries its elements' errors in proportion.", "The states at the Fermi level are averaged over about 0.1 eV.", "A label such as P1 counts that element's sites, in the structure's order.", "Our list of phases has no other structure of this formula, so none was compared.", "r²SCAN puts the magnetic metals Cr, Fe and Co too low in energy beside many of their compounds, so one that has been made can seem unstable, most of all where that element is among its competing phases. In our tests, the formation energies of CoSb, Co₂P, Zr₂Co, HfCo₂, FeGe, FeSi and Cr₃Si lay about 0.1 to 0.2 eV per atom above measured ones, but those of Pt's alloys with Cr or Fe (CrPt₃, FePt, FePt₃ and Fe₃Pt) lay about as far below."], "values": {"formation_energy_eV_per_atom": -0.47, "energy_above_hull_meV_per_atom": 73, "cohesive_energy_eV_per_atom": 5.13, "band_gap_eV": 0.0, "states_at_fermi_level_per_eV_per_atom": 0.4, "unenhanced_sommerfeld_coefficient_mJ_per_K2_per_mol_of_atoms": 0.93, "density_g_per_cm3": 8.45, "volume_Å3_per_atom": 12.93, "magnetic_order": "none", "formation_energy_with_spin_orbit_eV_per_atom": -0.46, "band_gap_with_spin_orbit_eV": 0.0, "states_at_fermi_level_with_spin_orbit_per_eV_per_atom": 0.4, "dimensions_of_bonding": 3, "is_polar": false, "nearest_neighbours_Å": {"Co–P": 2.24, "Ru–P": 2.41, "W–P": 2.47}, "neighbours": {"W": "6 P at 2.47 Å, 2 Co at 2.77 Å and 6 W at 3.33 Å [WP₆ trigonal prism]", "Co": "6 P (3 at 2.24 and 3 at 2.28 Å), 1 Ru at 2.61 Å and 1 W at 2.77 Å [CoP₆ octahedron, angles 85 to 96°]", "Ru": "6 P at 2.41 Å and 2 Co at 2.61 Å [RuP₆ trigonal prism]", "P1": "3 Co at 2.28 Å and 3 W at 2.47 Å", "P2": "3 Co at 2.24 Å and 3 Ru at 2.41 Å"}, "shortest_distances_of_other_pairs_Å": {"Co–Co": 3.33, "Ru–Ru": 3.33}, "lowest_mixture_of_other_formulas": [{"formula": "WCoP2", "space_group": "P6_3/mmc", "share_of_atoms": 0.5, "formation_energy_eV_per_atom": -0.499, "structure_is_from": "OQMD"}, {"formula": "Co2P", "space_group": "Fm-3m", "share_of_atoms": 0.188, "formation_energy_eV_per_atom": -0.455, "structure_is_by_analogy": true}, {"formula": "RuP2", "space_group": "Pnnm", "share_of_atoms": 0.188, "formation_energy_eV_per_atom": -0.69, "structure_is_from": "the Materials Project"}, {"formula": "RuP", "space_group": "Pnma", "share_of_atoms": 0.125, "formation_energy_eV_per_atom": -0.631, "structure_is_from": "the Materials Project"}], "energy_above_that_mixture_meV_per_atom": 73}, "structure": {"cell": {"a": 3.332, "c": 10.761}, "sites": [["W", "1a", 0, 0, 0], ["Co", "2g", 0, 0, 0.2577], ["Ru", "1b", 0, 0, 0.5], ["P", "2h", "1/3", "2/3", 0.1444], ["P", "2i", "2/3", "1/3", 0.3648]], "relaxed_in": "r²SCAN", "before_relaxation": {"source": "a calculated one from the Open Quantum Materials Database", "space_group": "P-6m2", "cell": {"a": 3.342, "c": 10.83}, "sites": [["W", "1a", 0, 0, 0], ["Co", "2g", 0, 0, 0.2573], ["Ru", "1b", 0, 0, 0.5], ["P", "2h", "1/3", "2/3", 0.1446], ["P", "2i", "2/3", "1/3", 0.3644]]}}, "notes_on_the_results": {"notes": ["Through its 6 P, W shares faces with 2 Co, edges with 6 W, and corners with 12 Co. Through its 6 P, Co shares faces with 1 W and 1 Ru, edges with 6 Co, and corners with 6 W and 6 Ru. Through its 6 P, Ru shares faces with 2 Co, edges with 6 Ru, and corners with 12 Co.", "The formation energy is relative to bcc W, ferromagnetic fcc Co (lower in r²SCAN than its usual form), hcp Ru and black P (measured enthalpies usually start from red P or else from white P, which lies higher).", "The Co₂P in the mixture lies 50 meV per atom below a measured form, which is in space group Pnma (COD 9009202).", "No lower state came from starting with parallel or opposed spins."]}, "run_times": {"relaxation_and_ground_state": ["The learned potential PET-OMat, first guess at the structure, which DFT may not use (8 atoms): 8 s on 4 vCPUs (Intel Xeon).", "r²SCAN single point, 10 runs: from 8 s (8 atoms, 484 k-points, light settings) to 45 s (16 atoms, 242 k-points, spin-polarised, light settings) on 4 vCPUs, summing to 3.2 min.", "r²SCAN single point, 2 runs (16 atoms, 216 k-points, spin-polarised, light settings): 15 to 18 s each on 16 vCPUs (AMD EPYC).", "r²SCAN relaxation (8 atoms, 484 k-points, 6 steps): 21 s on 4 vCPUs (AMD EPYC).", "r²SCAN single point with band energies (8 atoms, 576 k-points, bands at 184 k-points): 20 s on 4 vCPUs (AMD EPYC).", "r²SCAN single point with density of states (8 atoms, 243 k-points, 1,944-point k-mesh for the density of states): 16 s on 4 vCPUs (AMD EPYC).", "r²SCAN+SOC single point with density of states (8 atoms, 243 k-points, 1,944-point k-mesh for the density of states): 15 s on 16 vCPUs (AMD EPYC).", "Together these used 30 vCPU-minutes."]}}